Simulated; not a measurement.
{"formula": "Sc2IrPd3Sn4", "space_group": "P-4m2", "property": "Mössbauer parameters", "of": {"nucleus": "193Ir"}, "method": {"name": "r²SCAN", "program": "dft", "known_error": "These runs use's own PAW data, which differ from the ground state's."}, "notes": ["Spin–orbit coupling is left out, which can move the gradients at and beside Ir and Sn. In our tests it moved some heavy elements' by next to nothing, and Bi's in Bi₂Se₃ by over half."], "caution": "The crystal's structure or ground state is in some doubt; see the notes after the results.", "structure": {"cell": {"a": 4.232, "c": 11.572}, "sites": [["Sc", "2g", 0, 0.5, 0.2029], ["Pd", "1a", 0, 0, 0], ["Pd", "2g", 0, 0.5, 0.6425], ["Ir", "1b", 0.5, 0.5, 0], ["Sn", "1c", 0.5, 0.5, 0.5], ["Sn", "1d", 0, 0, 0.5], ["Sn", "2g", 0, 0.5, 0.8616]], "relaxed_in": "r²SCAN", "starting_structure": "a guess, made by putting other elements into a known structure and scaling its cell"}, "values": {"sites": {"Ir": {"isomer_shift_mm_per_s": -0.61, "quadrupole_splitting_mm_per_s": -1.92, "Vzz_1e21_V_per_m2": -12.4, "asymmetry": 0, "Vzz_axis": "along c"}}}, "ground_state": {"method": "r²SCAN", "program": "dft", "energy_above_hull_meV_per_atom": 240, "magnetic_order": "none"}, "notes_on_the_results": {"notes": ["The parameters are for atoms at rest. Velocities are for the γ ray of 73 keV. The splitting has the sign of eQVzz, for the ground level's tabulated quadrupole moment Q of +751 mb (Stone, IAEA, INDC(NDS)-0833, 2021).", "By Löwdin's projections in the DFT code, Ir's d orbitals hold 8.19 electrons, and dxy + dx²−y² − (dxz + dyz)/2 − dz² is −0.02, with z along the axis of Vzz. These counts move charge from anions to cations, so they compare only between sites with like neighbours, and to about 0.03 electron. A positive imbalance makes Vzz more positive, but uneven p orbitals, which aren't counted, often outweigh it.", "The isomer shift is against Ir metal, from the density at the nucleus by a straight line that is fitted to the measured shifts of 7 sites. So few sites make the known error itself unsure, and five of them are complex ions, which we calculated in salts of our own choice.", "The remaining notes are on the crystal's structure and ground state.", "The crystal's relaxation moved far from the starting structure."]}, "run_times": {"this_property": ["r²SCAN single point with electric field gradients (10 atoms, 1,960 k-points): 4.1 min on 4 vCPUs (Intel Xeon).", "r²SCAN single point with electric field gradients on a coarser k-mesh as a check (10 atoms, 968 k-points): 80 s on 4 vCPUs (Intel Xeon).", "r²SCAN single point (10 atoms, 432 k-points): 48 s on 4 vCPUs (Intel Xeon).", "Together these used 25 vCPU-minutes."]}}